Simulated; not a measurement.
{"fragment": "cyclo[C(C(CH2)(CH3))CHCHC(CH3)CHCH]", "formula": "C10H12", "face": "Ru(10-15)", "about": "Part of a network of reactions for the thermal atomic layer deposition of Ru on itself. The slab was cut from the crystal at rev-vdW-DF2's lattice (a = 2.711, c = 4.276 Å), and is 7.2 Å thick, with its lowest 50% of atoms held. It has narrow (0001) terraces, between steps of both close-packed sorts. In rev-vdW-DF2's tests of this slab with Cl, CO and an adatom, a finer k-mesh than the energies' moved an energy of adsorption by up to 0.01 eV (0.6%), a wider cell (where the site was the same) by 0.01 eV (0.6%), and more held layers by 0.13 eV (7.0%), where the percentages are of those energies' mean size.", "method": "Plane-wave PAW DFT. rev-vdW-DF2 made the structures and vibrations, from starts that learned potentials proposed, and r²SCAN+rVV10, optB88-vdW and RPBE are single points on those structures. optB88-vdW is close kin to rev-vdW-DF2, so their agreement shows little, and RPBE has no dispersion, so it binds large fragments too weakly. A star marks what is adsorbed. Each fragment is alone in its cell on a clean face, where a film that grows is crowded and rough. Energies are electronic, with no zero-point energy unless they say so. The slab is Ru100, with its lowest 50 atoms held, in a cell of 1.69 nm² by 25 Å, with a dipole correction. Its k-mesh is 2×2 shifted for structures and 2×2 shifted for energies, which are extrapolated from a Gaussian smearing of 0.2 eV. Each energy had a search for lower electronic states. rev-vdW-DF2's also tested for a magnet, and the other methods have spin only where it found one. Free molecules and solids were relaxed in rev-vdW-DF2 too, in cells and meshes of their own, and each method has one cutoff for them and the slab. Atoms count as bonded within 1.22 times the sum of their covalent radii plus 0.1 Å, and hollows of different stacking aren't told apart. Wavenumbers are with the slab held still, so by the reduced mass the stretch of a bond to one of its atoms is too low, by up to about half where that atom is much the lighter.", "search": "The learned potential PET-MAD relaxed 112 starts, which were made by docking it at random sites. It then tried 96 changes to the lowest. Another learned potential relaxed 144 more starts. DFT relaxed 4 of the proposed structures.", "known_errors": ["Against 9 binding energies of H, O and small molecules on Ru, Rh and Ir, derived from measurements, the mean absolute error was 0.33 eV (29% of the mean size) in rev-vdW-DF2, 0.49 (43%) in r²SCAN+rVV10, 0.33 (29%) in optB88-vdW and 0.29 (25%) in RPBE. In rev-vdW-DF2, all of them were too strong. RPBE's error is mostly that of NH₃ and two alkanes, which it binds too weakly or not at all. In rev-vdW-DF2, 7 differences between them of over 0.2 eV (0.61 on average) were 25% off, and 100% had the right sign. So rev-vdW-DF2 missed our pass mark (0.2 eV and 25%, with differences under 50% off and 85% right in sign). Trends between faces are barely tested. No measured case had a halogen, a precursor or a large ligand, or was on Mo or a compound.", "A random 75 early fragments were searched again, about three times as hard and from another seed. In rev-vdW-DF2 that found a state over 0.1 eV lower (3% of a mean formation energy) in 6 of them, by at most 0.8 eV. The larger ones among them had had about 50 to 65 starts on PET-MAD, where later ones have 112."], "first_starts_that_became_something_else_on_PET-MAD": {"cyclo[C(C(CH2)(CH3))CHCC(CH3)CHCH]* + H*": 8, "cyclo[C(C(CH2)(CH3))CCHC(CH3)CHCH]* + H*": 6, "[CH3][C]1[CH][CH][C]2[C]([CH3])[CH2][CH]2[CH]1*": 1, "[CH3][C]1[CH2][CH]2[CH][C]1[CH][CH][C]2[CH3]*": 1, "others": 1}, "adsorption_energy_eV": {"reaction": "cyclo[C(C(CH2)(CH3))CHCHC(CH3)CHCH](g) → cyclo[C(C(CH2)(CH3))CHCHC(CH3)CHCH]*", "rev-vdW-DF2": -4.01, "r²SCAN+rVV10": -4.55, "optB88-vdW": -3.84, "RPBE": -1.7, "range": "2.85 eV, 81% of their mean size (0.71 eV without RPBE)", "signs": "agree"}, "formation_energy_eV": {"reaction": "10 CH4(g) → cyclo[C(C(CH2)(CH3))CHCHC(CH3)CHCH]* + 14 H2(g)", "rev-vdW-DF2": 5.95, "r²SCAN+rVV10": 6.77, "optB88-vdW": 6.01, "RPBE": 9.55, "range": "3.60 eV, 51% of their mean size (0.82 eV without RPBE)", "signs": "agree"}, "desorption": {"about": "Whole, by detailed balance with an ideal gas, assuming that every collision sticks with no barrier, on 15 sites a nm². It may react sooner. The adsorbate's atoms vibrate harmonically on a rigid slab, with imaginary modes and those under 50 cm⁻¹ raised to that, which understates the entropy of what is loosely bound.", "°C": [200, 300, 400], "rev-vdW-DF2_zero_point_change_on_adsorbing_eV": -0.04, "free_energy_of_adsorption_at_10_Pa_eV": {"rev-vdW-DF2": [-2.49, -2.17, -1.85], "r²SCAN+rVV10": [-3.04, -2.71, -2.4], "optB88-vdW": [-2.32, -2.0, -1.68], "RPBE": [-0.18, 0.14, 0.45]}, "log10_rate_constant_per_s": {"rev-vdW-DF2": [-22.7, -15.3, -10.1], "r²SCAN+rVV10": [-28.5, -20.1, -14.2], "optB88-vdW": [-20.9, -13.8, -8.8], "RPBE": [1.9, 5.0, 7.2], "range": [30.4, 25.1, 21.4], "range_without_RPBE": [7.6, 6.3, 5.4]}}, "in_rev-vdW-DF2": {"bonded": "C to 1 Ru (×8)", "bonds_to_the_slab_Å": {"C1–Ru(s)": [2.19], "C4–Ru(s)": [2.38], "C9–Ru(s)": [2.12], "C10–Ru(s)": [2.36], "C12–Ru(s)": [2.27], "C14–Ru(s)": [2.17], "C19–Ru(s)": [2.45], "C21–Ru(s)": [2.23]}, "own_bonds_Å": {"C1–C4": 1.43, "C4–C5": 1.51, "C4–C9": 1.48, "C9–C10": 1.44, "C10–C12": 1.45, "C12–C14": 1.43, "C14–C15": 1.5, "C14–C19": 1.43, "C9–C21": 1.44, "C19–C21": 1.46}, "bader_charge_e": -0.4, "bader_charges_e": {"C1": -0.15, "C4": -0.07, "C5": 0.02, "C9": -0.09, "C10": -0.09, "C12": -0.1, "C14": -0.08, "C15": 0.03, "C19": -0.1, "C21": -0.11}, "work_function_eV": {"clean": 4.87, "with_it": 4.23}, "d_band_centre_of_the_bonded_atoms_when_clean_eV": -1.33, "largest_move_of_a_slab_atom_Å": 0.09, "wavenumbers_cm-1": "56 67 76 151 163 186 205 224 238 253 317 325 345 381 411 444 456 472 565 577 642 665 689 772 775 787 851 858 861 892 940 971 973 996 1005 1047 1054 1123 1176 1224 1264 1287 1311 1332 1353 1354 1403 1411 1414 1424 1436 1442 1451 1455 2887 2904 2937 2954 2996 3013 3018 3054 3075 3083 3088 3090", "poses_and_their_eV_above_it_on_the_structures_mesh": [["C to 1 Ru (×8)", 0.0], ["C to 1 Ru (×8)", 0.02], ["C to 1 Ru (×7)", 0.08]], "structure_Å": "C1 0.00 0.00 2.07; H2 0.77 0.76 2.23; H3 0.24 -0.97 2.53; C4 -1.38 0.36 1.99; C5 -2.41 -0.69 2.33; H6 -3.28 -0.68 1.64; H7 -2.79 -0.53 3.35; H8 -1.98 -1.70 2.27; C9 -1.83 1.76 1.94; C10 -3.20 2.10 1.64; H11 -3.94 1.30 1.53; C12 -3.71 3.45 1.78; H13 -4.79 3.58 1.90; C14 -2.82 4.53 2.10; C15 -3.28 5.79 2.79; H16 -4.31 6.06 2.47; H17 -3.31 5.64 3.88; H18 -2.61 6.63 2.57; C19 -1.44 4.25 1.86; H20 -0.72 5.05 2.00; C21 -0.93 2.88 1.82; H22 0.14 2.75 1.99; Ru(s) -0.35 -0.25 -0.07; Ru(s) -1.66 2.12 -0.15; Ru(s) -2.93 4.51 -0.07"}, "run_times": ["a search for a fragment's poses with the learned potential PET-MAD (122 atoms): 859 s on 16 vCPUs (AMD EPYC).", "relaxations with a learned potential, and not DFT (122 atoms): 21 s on one shared H100.", "rev-vdW-DF2 relaxation of a slab, 5 runs (100 to 122 atoms): 60 to 1,560 s each on 16 vCPUs (AMD EPYC, Intel Xeon).", "rev-vdW-DF2 single point on a slab, with a search for lower electronic states, 3 runs (100 to 122 atoms): 44 to 1,091 s each on 16 vCPUs (AMD EPYC, Intel Xeon).", "r²SCAN+rVV10 single point on a slab, with a search for lower electronic states, 2 runs (100 to 122 atoms): 226 to 1,132 s each on 16 vCPUs (AMD EPYC, Intel Xeon).", "optB88-vdW single point on a slab, with a search for lower electronic states, 2 runs (100 to 122 atoms): 54 to 92 s each on 16 vCPUs (AMD EPYC).", "RPBE single point on a slab, with a search for lower electronic states, 2 runs (100 to 122 atoms): 59 to 223 s each on 16 vCPUs (Intel Xeon).", "rev-vdW-DF2 force constants of an adsorbate by finite differences in the DFT code, 4 runs (122 atoms): 1,253 to 5,624 s each on 16 vCPUs (AMD EPYC, Intel Xeon)."]}